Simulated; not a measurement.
{"formula": "Sc4Rh2PdAg", "space_group": "R-3m", "property": "optical response and colour of a metal", "method": {"name": "r²SCAN", "program": "dft", "known_error": "In our tests on 21 metals, its reflectance near 633 nm missed the measured one by 4 percentage points in the median, but by 19 to 28 in copper, TiN and AuAl₂, and in an earlier test by 38 in VN."}, "notes": ["The spectrum is that of independent particles, without local fields or spin–orbit coupling. The free electrons' damping isn't calculated, but taken as 0.1 eV. The transitions between bands are smeared by 0.1 eV, and their lifetimes, which would smooth peaks and dips, are left out.", "A reflectance is a flat surface's at normal incidence, and the colour is that of its mirror reflection in daylight. They and ε are means over polarisations. The film is free-standing and has that mean ε, and the sunlight is AM1.5G. The sphere is far smaller than the wavelength, and a value for a range is a mean over photon energy. The dip is the lowest clear local minimum from 390 to 750 nm, and its place is only rough.", "The lowest plasmon is taken as the first energy at which ε₁ rises through zero with an ε₂ under 2, or under 5 if that zero is sharp. The strongest peak of energy loss can lie far higher. Over 8 eV ε₁ often grazes zero, so the plasmon can be many eV wide, and another zero could have counted. Its energy hasn't been tested against measurement."], "values": {"unscreened_plasma_energy_of_free_electrons_eV": 4.91, "polarisation_of_plasmon_and_onset": "none, as they are those of the mean ε", "lowest_plasmon_eV": 11.97, "interband_onset_eV": null, "reflectance_percent": {"450 nm": 31, "550 nm": 44, "633 nm": 54, "650 nm": 55}, "permittivity_at_633_nm": {"ε1": -4.5, "ε2": 9.6}, "dip_in_reflectance": {"wavelength_nm": 490, "reflectance_percent": 29}, "interband_ε2": {"0.5 eV": 88, "0.75 eV": 37, "1 eV": 22, "1.25 eV": 12, "1.5 eV": 9.1, "2 eV": 9.1, "3 eV": 7.7, "5 eV": 12}, "plasmonic_quality_−ε1/ε2_at_633_nm": 0.47, "colour_CIELAB": {"L*": 72, "a*": 8, "b*": 17, "C*": 19}, "sunlight_absorbed_by_an_opaque_piece_percent": 39, "daylight_through_a_10_nm_film_percent": 50, "width_of_hyperbolic_range_eV": 0.0, "absorption_of_a_small_sphere_in_water_um2_per_um3": {"400 to 700 nm": 25, "700 to 1350 nm": 7.3}, "mean_interband_ε2_from_800_to_2500_nm": 28}, "structure": {"cell": {"a": 4.636, "c": 22.77}, "sites": [["Sc", "6c", 0, 0, 0.1228], ["Sc", "6c", 0, 0, 0.3731], ["Rh", "6c", 0, 0, 0.2503], ["Pd", "3a", 0, 0, 0], ["Ag", "3b", 0, 0, 0.5]], "relaxed_in": "r²SCAN", "starting_structure": "a calculated one from the Alexandria database"}, "ground_state": {"method": "r²SCAN", "program": "dft", "energy_above_hull_meV_per_atom": 31, "magnetic_order": "none"}, "notes_on_the_results": {"notes": ["The mean ε₁ first rises through zero at 2.39 eV, but with an ε₂ of 5.8 that is too damped to count as a plasmon. The lowest zero that is sharp, or has little loss, is the plasmon at 11.97 eV.", "Up to 8 eV, the mean ε₂ of the transitions between bands has local peaks of 15 at 4.6 eV and 4.6 at 7.3 eV. It is already over 1 at 0.3 eV, the lowest energy that is looked at, so no onset is given. A clear window, in which it stays under 1 just above the plasmon, is looked for only where the plasmon lies under 5 eV.", "Between 0.5 and 5 eV, a small sphere of it in water absorbs with its most prominent peak at 2.28 eV, where its cross-section for each volume is 36 μm² per μm³ and ε is −1.8 + 6.2i. The sphere's plasmon needs ε₁ near −3.5 and a small ε₂."]}, "run_times": {"this_property": ["r²SCAN single point with independent-particle optics (8 atoms, 500 k-points, 136 bands, k·p interpolation between the k-points): 79 s on 4 vCPUs (AMD EPYC)."]}}